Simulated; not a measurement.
{"formula": "CaMnSe2", "space_group": "R-3m", "property": "magnetic ground state among collinear orders", "method": {"name": "r²SCAN", "program": "dft", "known_error": "On insulators without a U in our tests, it told rightly whether a magnet has a net moment or is an antiferromagnet in 124 of 135, missed measured ordered moments by 0.4 μB on average, and gave an order to 9 of 22 that really have none. Its competing phases and elements may have used one too. Put on one zero, their energies agreed within 0.13 meV per atom in nine of ten, but about one magnetic run in fifty ended in another state."}, "notes": ["The moments are spins alone, and a site's is that within a sphere whose radius is about 0.4 of its atom's shortest bond.", "The nearest spins form triangles, whose three spins can't all be opposed. So a non-collinear order, which this search leaves out, may be lower."], "caution": "Some of these results are doubtful; see the notes after them.", "values": {"magnetic_order": "antiferromagnetic", "kind_of_order_is_decided_in_this_method": true, "net_moment_μB_per_formula_unit": 0.0, "site_moments_μB": {"Mn": [4.49, -4.49]}, "list_of_orders": [{"order": "the ground state's order (spins opposed in 2/3 of the Mn–Mn pairs at 4.03 Å, 2/3 at 6.94 Å and 1/3 at 6.99 Å)", "energy_meV_per_magnetic_atom": -6.0}, {"order": "spins opposed in 2/3 of the Mn–Mn pairs at 4.03 Å, 1/3 at 6.94 Å and 2/3 at 6.99 Å", "energy_meV_per_magnetic_atom": -5.8}, {"order": "spins opposed in none of the Mn–Mn pairs at 4.03 Å, all at 6.94 Å and none at 6.99 Å", "energy_meV_per_magnetic_atom": -5.6}, {"order": "spins opposed in 2/3 of the Mn–Mn pairs at 4.03 Å, 1/3 at 6.94 Å and 1/3 at 6.99 Å", "energy_meV_per_magnetic_atom": -5.4}, {"order": "parallel spins", "energy_meV_per_magnetic_atom": 0}]}, "structure": {"cell": {"a": 4.033, "c": 19.627}, "sites": [["Ca", "3a", 0, 0, 0], ["Mn", "3b", 0, 0, 0.5], ["Se", "6c", 0, 0, 0.2426]], "relaxed_in": "r²SCAN", "starting_structure": "a calculated one from the Materials Project"}, "ground_state": {"method": "r²SCAN", "program": "dft", "energy_above_hull_meV_per_atom": 59}, "notes_on_the_results": {"notes": ["By their coarse meshes of k-points, the list's energies can be several meV off.", "Spins are opposed in 2/3 of the Mn–Mn pairs at 4.03 Å.", "This is the lowest state found from six collinear starts. The list's distances and energies, per Mn, are from rougher runs with fewer k-points, on the structure relaxed from parallel spins. With the full k-points, and relaxed only where that promised a gain, this state lies 4.9 meV per Mn below parallel spins. Relaxing this order promised next to no gain, so its structure is the one to which the parallel start relaxed. The list leaves out further states, from −4.0 up.", "Without a U, the gap in r²SCAN of a compound with moments on an open d shell can be several times too narrow."]}}